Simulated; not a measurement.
{"formula": "BeP2O6", "space_group": "C222_1", "property": "spin–orbit splittings at the band edges", "method": {"name": "r²SCAN with spin–orbit coupling", "program": "dft", "known_error": "In our tests on 11 semiconductors with no atom heavier than tellurium, r²SCAN's split-off energies were typically 5% under the measured ones (in Carrier and Wei, arXiv:cond-mat/0403409), while its gaps are usually too narrow, and its spin splittings have had only one test against measurement (Sakano et al., arXiv:1205.3005)."}, "notes": ["The bands, and so the gap, were made self-consistent with spin–orbit coupling, with no atom moved.", "Coordinates of k are in the reciprocal axes of the conventional cell.", "The remaining notes are on the crystal's structure and ground state.", "A real form can lie above another if it is made at high pressure or temperature. DFT can also misrank two forms, as r²SCAN puts rutile above anatase, and hcp Co above bcc.", "The gap in r²SCAN is typically 20 to 30% too narrow, by our tests."], "structure": {"cell": {"a": 10.16, "b": 9.907, "c": 9.063}, "sites": [["Be", "8c", 0.0948, 0.2391, 0.0432], ["P", "4a", 0.9123, 0, 0], ["P", "4b", 0, 0.4446, 0.25], ["P", "8c", 0.2332, 0.3778, 0.7899], ["O", "8c", 0.015, 0.1295, 0.5085], ["O", "8c", 0.0242, 0.3713, 0.1098], ["O", "8c", 0.1173, 0.4559, 0.7112], ["O", "8c", 0.1834, 0.2829, 0.9034], ["O", "8c", 0.1867, 0.0002, 0.3632], ["O", "8c", 0.1856, 0.1795, 0.1706]], "relaxed_in": "r²SCAN", "starting_structure": "a measured one from the Crystallography Open Database"}, "values": {"r²SCAN_gap_without_the_coupling_eV": 6.72, "r²SCAN_gap_with_the_coupling_eV": 6.72, "valence_top_at": "zone-boundary point k = (1, 0, 0)", "conduction_bottom_at": "Γ", "valence_spin_splitting_meV": 0, "valence_spin_splitting_coefficient_α_eV_Å": "under 0.05", "conduction_spin_splitting_meV": 0, "conduction_spin_splitting_coefficient_α_eV_Å": "under 0.05"}, "ground_state": {"method": "r²SCAN", "program": "dft", "energy_above_hull_meV_per_atom": 11, "magnetic_order": "none"}, "notes_on_the_results": {"notes": ["Without the coupling, neither edge is a threefold level that lies clear of the other bands, so no split-off energy is given.", "Spins at the valence edge: the band's two branches lie within 1 meV of each other. Near the zone-boundary point k = (1, 0, 0) they have no splitting that is linear in k, or one with a coefficient under 0.05 eV Å.", "Spins at the conduction edge: the band's two branches lie within 1 meV of each other. Near Γ they have no splitting that is linear in k, or one with a coefficient under 0.05 eV Å.", "The remaining notes are on the crystal's structure and ground state.", "The crystal lies 11 meV per atom above another structure of this formula, a measured one (COD 1007017) in space group P2_1/c."]}, "run_times": {"this_property": ["r²SCAN+SOC single point with band energies (36 atoms, 32 k-points, with a search for the band edges over many further k-points): 1.8 min on 16 vCPUs (AMD EPYC)."]}}